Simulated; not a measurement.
{"formula": "TlAlF4", "space_group": "I4/mcm", "property": "Bader charges", "method": {"name": "r²SCAN, with Bader's analysis of the density", "program": "our DFT code", "known_error": "In our tests on over 100 crystals, our DFT code's and VASP's mean charges of an element differed by 0.01 e in the median, and by about 0.3 e at most, in perchlorates, where our DFT code's match a calculation with all the electrons."}, "notes": ["A Bader charge is not an oxidation state: in a salt it's usually smaller, and in an alloy it also counts how the atoms share the space.", "Our own script averages the atoms' charges, and gives any maximum of the density on a bond between two like atoms of a non-metal or metalloid to those atoms.", "The values leave out spin–orbit coupling.", "The remaining notes are on the crystal's structure and ground state.", "Without spin–orbit coupling, the gap in r²SCAN of a halide of Tl or Pb is typically about 10% too narrow.", "With spin–orbit coupling a gap in r²SCAN is usually too narrow, so it needn't be nearer the real one than the gap without."], "values": {"mean_charges_e": {"Tl": 0.9, "Al": 2.65, "F": -0.89}, "mean_basin_volumes_Å3": {"Tl": 26.4, "Al": 3.0, "F": 13.2}}, "structure": {"cell": {"a": 5.094, "c": 12.707}, "sites": [["Tl", "4b", 0, 0.5, 0.25], ["Al", "4c", 0, 0, 0], ["F", "8f", 0, 0, 0.1394], ["F", "8h", 0.2052, 0.7052, 0]], "relaxed_in": "r²SCAN", "starting_structure": "a calculated one from the Materials Project"}, "ground_state": {"method": "r²SCAN", "program": "our DFT code", "energy_above_hull_meV_per_atom": 0, "magnetic_order": "none"}, "run_times": {"this_property": ["Our DFT code, r²SCAN single point with Bader charges (12 atoms, 243 k-points): 10 s on 4 vCPUs (AMD EPYC)."]}}